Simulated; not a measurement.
{"subject": "Diffusion of one P adatom on monolayer 1T-HfSe₂", "series": ["Adatoms on monolayer 1T-HfSe₂, in which the adatom changes", "P adatoms on free-standing monolayers, in which the monolayer changes"], "substrate": "The cell has Hf₁₆Se₃₂ and one adatom, in 15.02 × 15.02 Å at 60°, and is 18.6 Å high. The sheet is free-standing, with no atom held, and its unstrained r²SCAN+rVV10 lattice constant is 3.755 Å. The clean slab was relaxed in each semilocal method, also from one random shake, which found nothing lower by over 0.02 eV.", "method": {"r²SCAN+rVV10": "Plane-wave PAW in the DFT code, with a cutoff of 450 eV (the middle of a smooth one), 2 × 2 k-points centred on Γ, Gaussian smearing of 0.01 eV extrapolated to zero, and a dipole correction. Spin is collinear, with a free moment. Each site and saddle is converged to 0.03 eV/Å on DFT's own forces, and each saddle's DFT curvature along its path is negative or nearly zero, unless a doubt says otherwise. Forces had an SCF tolerance of 1e-6 eV an atom, which is looser than the default. Each energy had the default, and the program's search for lower electronic states.", "rev-vdW-DF2": "Converged in the same way at its own lattice constant (-0.1%), with a cutoff of 420 eV. r²SCAN+rVV10's points didn't give its barriers, so it had a search of its own, from those paths.", "PBEsol": "Converged in the same way at its own lattice constant (-1.2%), with a cutoff of 420 eV. r²SCAN+rVV10's points didn't give its barriers, so it had a search of its own, from those paths.", "HSE06+D3(BJ)": "Single points on r²SCAN+rVV10's structures, at 420 eV, with the search for lower electronic states. D3 has its published weights, under which its coefficients can jump along a path, so the barriers are HSE06's without it. Only each route's highest saddle was repeated.", "search": "The learned potential PET-MAD-S v1.6.0 and then PET-OMat-S v1.0.0, corrected to this case's 38 r²SCAN+rVV10 points, proposed the structures. From 8 unlike places it found 5 sites and traced 7 paths between sites. Exchange with the surface's atoms isn't covered. Every energy here is DFT's, but which sites a saddle joins, and the stability of each point in other directions, rest on that corrected potential.", "left_out": "The energies have no zero-point or thermal part, and no spin–orbit coupling. The cell is neutral, and the surface has no defects but those named."}, "known_errors": ["Against 87 measured barriers on flat faces, mostly of metals, r²SCAN+rVV10's median error is 26% (0.08 eV), more often too high than too low, which misses our mark of 20%. Between cases that share an adatom or a substrate and differ by over 0.1 eV, it has the right order in 169 of 186 pairs, with a mean error of 47% of the mean difference. The measurements have errors too, and those of different laboratories sometimes differ severalfold. Only 9 of them aren't on metals (Ge(001), Si(001), TiO2(110), graphene), and there the median error is 31% (0.09 eV), or 26% in PBEsol.", "Against 26 measured adsorption energies of metal atoms, nearly all on metals, r²SCAN+rVV10's median error is 26% (0.53 eV; always guessing the measured median gives 15%), and it binds too strongly in 21. That misses our mark of 10%.", "A harder search from other starts, begun on another potential, was made for 10 random cases of this sort. It changed 1 of 8 barriers by over 0.03 eV (+0.03 eV), and 1 more had a value in only one of the searches. Rearranged structures are only met by chance, and it met one over 0.1 eV below the usual search's lowest in none of those cases. In one its lowest site was 0.4 eV (15%) higher.", "In 5 random cases on sheets, a wider cell changed barriers by a mean of 0.01 eV (2% of their mean size) and at most 0.02 eV, and adsorption energies by a mean of 0.03 eV (1% of their mean size) and at most 0.08 eV. In 1 case the larger cell gave no barrier."], "meanings": "An adsorption energy is from the clean slab and the free atom, and is negative where the atom binds. A barrier for hopping is the highest saddle on the lowest route that was found from the adatom's lowest site to a copy of it, less that site's energy. A structure counts as rearranged, and not as a site, if an atom of the slab has left its place, or if the adatom lies over 2 Å below where it would touch the slab from above (by covalent radii).", "doubts": ["Some of these results are doubtful; see the notes after them."], "energies_eV": {"barrier for hopping, in the easiest direction": {"r²SCAN+rVV10": 0.313, "rev-vdW-DF2": 0.307, "PBEsol": 0.332, "HSE06": 0.305}, "adsorption energy": {"r²SCAN+rVV10": -1.134, "rev-vdW-DF2": -1.516, "PBEsol": -1.975, "HSE06+D3(BJ)": -1.335}, "adsorption energy in the rearranged structure": {"r²SCAN+rVV10": -1.452}}, "agreement_between_methods": ["The barrier for hopping spans 0.027 eV among these 4 methods, or 9% of their mean size.", "The adsorption energy spans 0.841 eV among these 4 methods, or 56% of their mean size.", "They agree on the sign of each energy that more than one of them gives."], "rates_per_second": {"about": "At 25, 100, 250 and 400 °C, for crossing one copy of that saddle from the site that its barrier counts from, by transition-state theory with no tunnelling or recrossing. The prefactors haven't been checked against measurements, and an error of 0.1 eV in a barrier changes a rate 49-fold at 25 °C and 5.6-fold at 400 °C.", "hopping, in the easiest direction": {"prefactor": "6.2e12, 7.8e12, 1.1e13, 1.4e13 (assumed to be kT/h, so these rates may be tenfold off or more)", "r²SCAN+rVV10": "3.2e7, 4.6e8, 1.1e10, 6.4e10", "rev-vdW-DF2": "4.0e7, 5.6e8, 1.2e10, 7.1e10", "PBEsol": "1.5e7, 2.6e8, 6.9e9, 4.6e10", "HSE06": "4.3e7, 5.9e8, 1.3e10, 7.3e10", "fastest_over_slowest": "2.9, 2.3, 1.8, 1.6"}}, "routes_in_r²SCAN+rVV10": {"barrier for hopping, in the easiest direction": "Routes of this height span the whole plane. On the corrected potential one of them has 5 moves, of 0.7, 1.0, 0.8, 1.0 and 0.7 Å, and advances by (-1.9, -3.3) Å."}, "sites_and_saddles_in_r²SCAN+rVV10": {"lowest site": {"place": "0.4 Å from a bond's middle", "nearest_neighbours_A": "1 Se at 2.24, 1 Hf at 2.57", "height_over_the_clean_slab's_outermost_atom_A": 1.36, "most_displaced_atom_of_the_slab": "Hf, by 0.43 Å", "adatom's_Bader_charge_e": -0.08, "adatom's_Hirshfeld_moment_muB": 0.62, "cell's_moment_muB": 1.0, "highest_filled_and_lowest_empty_level_at_the_sampled_k_points_from_the_vacuum_eV": {"r²SCAN+rVV10": [-5.59, -4.93], "HSE06+D3(BJ)": [-5.84, -4.77]}, "atoms_around_the_adatom_A": "P 0.00 0.00 0.00; Se 1.62 0.94 -1.23; Hf -0.54 -0.31 -2.49; Se -0.58 -2.72 -1.27; Se -2.65 0.86 -1.27; Se 3.21 -2.50 -1.36; Se -0.56 4.03 -1.36"}, "saddle of the hop": {"energy_over_the_lowest_site_eV": 0.313, "nearest_neighbours_A": "1 Se at 2.25, 1 Hf at 2.55", "height_over_the_clean_slab's_outermost_atom_A": 0.85, "most_displaced_atom_of_the_slab": "Se, by 0.87 Å", "adatom's_Bader_charge_e": -0.22, "adatom's_Hirshfeld_moment_muB": 0.44, "cell's_moment_muB": 1.0, "highest_filled_and_lowest_empty_level_at_the_sampled_k_points_from_the_vacuum_eV": {"r²SCAN+rVV10": [-5.78, -5.32], "HSE06+D3(BJ)": [-5.99, -5.16]}, "adatom's_rough_share_of_the_motion_along_the_path": 0.49, "atoms_around_the_adatom_A": "P 0.00 0.00 0.00; Se -1.19 1.86 -0.41; Hf 1.24 0.14 -2.22; Se 1.32 -2.28 -0.82; Hf -2.49 0.22 -2.12; Se -2.54 -2.04 -0.74; Se 3.13 1.32 -0.76; Se -0.69 -0.80 -3.77; Hf -0.67 -3.10 -2.39"}, "rearranged structure": {"energy_over_the_lowest_site_eV": -0.318, "nearest_neighbours_A": "1 Se at 2.15, 2 Hf at 2.63, 1 Hf at 2.64", "height_over_the_clean_slab's_outermost_atom_A": -0.1, "most_displaced_atom_of_the_slab": "Se, by 1.82 Å, with its neighbours 1 P at 2.15, 1 Hf at 2.72 Å", "adatom's_Bader_charge_e": -0.69, "adatom's_Hirshfeld_moment_muB": 0.18, "cell's_moment_muB": 1.0, "highest_filled_and_lowest_empty_level_at_the_sampled_k_points_from_the_vacuum_eV": {"r²SCAN+rVV10": [-5.77, -5.61]}, "atoms_around_the_adatom_A": "P 0.00 0.00 0.00; Se 1.30 -0.75 1.54; Hf -1.62 -1.34 -1.58; Hf 0.35 2.07 -1.58; Hf 2.11 -1.22 -1.01; Se -1.57 3.11 0.02; Se -3.48 -0.19 0.02; Se -1.53 0.89 -3.03; Se 0.42 -2.31 -2.92; Se 2.21 0.79 -2.92; Se -1.58 -3.42 0.07; Se 2.17 3.07 0.07"}}, "in_the_other_searches": {"rev-vdW-DF2": {"lowest site": {"place": "0.6 Å from the site above Hf", "nearest_neighbours_A": "2 Se at 2.39, 1 Hf at 2.52", "size_of_the_adatom's_moment_muB": 0.0}, "saddle of the easiest hop": {"place": "0.9 Å from the site above a chalcogen of the lower plane", "nearest_neighbours_A": "1 Se at 2.28, 1 Hf at 2.52", "size_of_the_adatom's_moment_muB": 0.17}}, "PBEsol": {"lowest site": {"place": "the site above Hf", "nearest_neighbours_A": "3 Se at 2.45, 1 Hf at 2.48", "size_of_the_adatom's_moment_muB": 0.0}, "saddle of the easiest hop": {"place": "0.8 Å from the site above a chalcogen of the lower plane", "nearest_neighbours_A": "1 Se at 2.34, 1 Se at 2.45, 1 Hf at 2.51", "size_of_the_adatom's_moment_muB": 0.1}}}, "clean_surface": {"band_edges_on_a_Γ_centred_3x3_mesh_from_the_vacuum_eV": {"r²SCAN+rVV10": [-5.9, -4.94], "HSE06+D3(BJ)": [-6.1, -4.78]}, "the_same_at_the_k_points_of_the_adatom's_runs,_which_can_miss_the_edges": {"r²SCAN+rVV10": [-5.9, -4.95], "HSE06+D3(BJ)": [-6.1, -4.78]}}, "free_atom": {"moment_muB": {"r²SCAN+rVV10": 3.0, "rev-vdW-DF2": 3.0, "PBEsol": 3.0, "HSE06+D3(BJ)": 3.0}}, "notes_on_the_results": {"doubts": ["PBEsol converged on a lower saddle than the one given, which the search's last paths don't include, so it may have missed a lower route.", "The search met a structure in which the atom has gone beneath the surface, or displaced or reacted with its atoms, and which is 0.32 eV lower in r²SCAN+rVV10, 0.30 eV lower in rev-vdW-DF2 and 0.17 eV lower in PBEsol. So any barriers are those of a metastable adatom, and the barrier to that structure, which wasn't calculated, may be lower."]}, "run_times": ["r²SCAN+rVV10 scan of a sheet's lattice constant in the DFT code (3 atoms): 20 s on 8 vCPUs (AMD EPYC).", "r²SCAN+rVV10 relaxation of a clean slab (48 atoms): 264 s on 16 vCPUs (AMD EPYC).", "search for sites and paths on the learned potential PET-MAD-S v1.6.0 (49 atoms): 66 s on 8 vCPUs (AMD EPYC).", "r²SCAN+rVV10 single points that steer the search in the DFT code, 9 runs (49 atoms): 13 to 35 s each on one H100.", "search for sites and paths on the learned potential PET-OMat-S v1.0.0, corrected to the DFT points so far, 11 runs (49 atoms): 59 to 240 s each on 8 vCPUs (AMD EPYC, Intel Xeon).", "r²SCAN+rVV10 points that settle a minimum, and its search for lower states, in the DFT code, 4 runs (49 atoms): 32 to 69 s each on one H100.", "r²SCAN+rVV10 points that settle a saddle, and its search for lower states, in the DFT code, 2 runs (49 atoms): 39 to 107 s each on one H100.", "r²SCAN+rVV10 single point of a clean slab, with the search for lower states, in the DFT code (48 atoms): 236 s on 16 vCPUs (AMD EPYC).", "r²SCAN+rVV10 states of a free atom in the DFT code (1 atoms): 36 s on 8 vCPUs (AMD EPYC).", "r²SCAN+rVV10 single point of a clean slab, for its band edges, in the DFT code (48 atoms): 9 s on one H200.", "rev-vdW-DF2 scan of a sheet's lattice constant in the DFT code (3 atoms): 25 s on 8 vCPUs (AMD EPYC).", "rev-vdW-DF2 relaxation of a clean slab, 2 runs (48 atoms): 17 to 152 s each on 16 vCPUs (AMD EPYC).", "rev-vdW-DF2 single point of a clean slab, with the search for lower states, in the DFT code (48 atoms): 123 s on 16 vCPUs (AMD EPYC).", "rev-vdW-DF2 states of a free atom in the DFT code (1 atoms): 26 s on 8 vCPUs (AMD EPYC).", "rev-vdW-DF2 points that settle a minimum, and its search for lower states, in the DFT code, 4 runs (49 atoms): 27 to 52 s each on one H100.", "rev-vdW-DF2 points that settle a saddle, and its search for lower states, in the DFT code, 2 runs (49 atoms): 44 to 47 s each on one H100.", "rev-vdW-DF2 single points that steer the search in the DFT code, 3 runs (49 atoms): 13 to 30 s each on one H100.", "PBEsol scan of a sheet's lattice constant in the DFT code (3 atoms): 18 s on 8 vCPUs (AMD EPYC).", "PBEsol relaxation of a clean slab, 2 runs (48 atoms): 10 to 121 s each on 16 vCPUs (AMD EPYC).", "PBEsol single point of a clean slab, with the search for lower states, in the DFT code (48 atoms): 105 s on 16 vCPUs (AMD EPYC).", "PBEsol states of a free atom in the DFT code (1 atoms): 12 s on 8 vCPUs (AMD EPYC).", "PBEsol points that settle a minimum, and its search for lower states, in the DFT code, 4 runs (49 atoms): 34 to 57 s each on one H100.", "PBEsol points that settle a saddle, and its search for lower states, in the DFT code, 2 runs (49 atoms): 58 to 61 s each on one H100.", "PBEsol single points that steer the search in the DFT code, 3 runs (49 atoms): 17 to 23 s each on one H100.", "HSE06+D3(BJ) single point of a clean slab, with the search for lower states, in the DFT code (48 atoms): 45 s on one H200.", "HSE06+D3(BJ) states of a free atom in the DFT code (1 atoms): 20 s on 8 vCPUs (AMD EPYC).", "HSE06+D3(BJ) single point of a clean slab, for its band edges, in the DFT code (48 atoms): 15 s on one H200.", "HSE06+D3(BJ) single points, with the search for lower states, in the DFT code (49 atoms): 66 s on one H100."]}